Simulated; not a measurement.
{"formula": "Mn2GaS4", "space_group": "Fd-3m", "property": "relaxed structure and formation energy", "method": {"name": "r²SCAN", "program": "dft", "known_error": "On magnetic metals in our tests, it missed measured formation enthalpies by 0.08 eV per atom and volumes by 2% on average. Its competing phases and elements may have used any of our builds. Put on one zero, their energies agreed within 0.13 meV per atom in nine of ten, but about one magnetic run in fifty ended in another state."}, "notes": ["A learned potential took the relaxation's first steps, and DFT finished it. No distortion of lower symmetry was looked for, except any that an order of spins or orbitals brings, so the crystal may be unstable against one.", "The hull is built from a list of measured and predicted phases of these elements, in the same method. Most of those were relaxed by a learned potential and then loosely by DFT, which in a few left the potential's cell as it was.", "In our tests the cohesive energies of 22 transition metals missed by 0.4 eV per atom on average, and a compound carries its elements' errors in proportion.", "The states at the Fermi level are averaged over about 0.1 eV.", "Our list of phases has no other structure of this formula, so none was compared.", "Without a U, r²SCAN can turn an insulating sulfide or selenide with moments into a metal, as r²SCAN did GaV₄S₈ in our tests, though most such metals had no gap in HSE06 either.", "r²SCAN can give a metal moments that are too large, or that the real one lacks, and can choose the wrong order."], "values": {"formation_energy_eV_per_atom": -0.912, "energy_above_hull_meV_per_atom": 35, "cohesive_energy_eV_per_atom": 3.93, "band_gap_eV": 0.0, "states_at_fermi_level_per_eV_per_atom": 0.33, "unenhanced_sommerfeld_coefficient_mJ_per_K2_per_mol_of_atoms": 0.77, "density_g_per_cm3": 3.84, "volume_Å3_per_atom": 19.02, "magnetic_order": "ferromagnetic", "kind_of_order_is_decided_in_this_method": true, "net_moment_μB_per_formula_unit": 8.97, "dimensions_of_bonding": 3, "is_polar": false, "nearest_neighbours_Å": {"Ga–S": 2.31, "Mn–S": 2.5}, "neighbours": {"Mn": "6 S at 2.50 Å [MnS₆ octahedron]", "Ga": "4 S at 2.31 Å [GaS₄ tetrahedron]", "S": "1 Ga at 2.31 Å and 3 Mn at 2.50 Å"}, "shortest_distances_of_other_pairs_Å": {"Mn–Mn": 3.61}, "lowest_mixture_of_other_formulas": [{"formula": "MnGa2S4", "space_group": "I-4", "share_of_atoms": 0.5, "formation_energy_eV_per_atom": -0.919, "structure_is_from": "the Materials Project"}, {"formula": "MnS", "space_group": "F-43m", "share_of_atoms": 0.286, "formation_energy_eV_per_atom": -1.12, "structure_is_from": "the Materials Project"}, {"formula": "MnS2", "space_group": "P-3m1", "share_of_atoms": 0.214, "formation_energy_eV_per_atom": -0.782, "structure_is_by_analogy": true}], "energy_above_that_mixture_meV_per_atom": 35}, "structure": {"origin_choice": 2, "cell": {"a": 10.213}, "sites": [["Mn", "16c", 0, 0, 0], ["Ga", "8b", 0.375, 0.375, 0.375], ["S", "32e", 0.2446, 0.2446, 0.2446]], "relaxed_in": "r²SCAN", "before_relaxation": {"source": "a calculated one from the Alexandria database", "space_group": "Fd-3m", "origin_choice": 2, "cell": {"a": 10.212}, "sites": [["Mn", "16c", 0, 0, 0], ["Ga", "8b", 0.375, 0.375, 0.375], ["S", "32e", 0.2429, 0.2429, 0.2429]]}}, "notes_on_the_results": {"notes": ["Through its 6 S, Mn shares edges with 6 Mn, and corners with 6 Ga. Through its 4 S, Ga shares corners with 12 Mn.", "The formation energy is relative to antiferromagnetic δ-Mn (lower in r²SCAN than its usual form), α-Ga and orthorhombic S₈.", "The MnS in the mixture lies 45 meV per atom below its usual form, which is in space group Fm-3m (COD 9008675)."]}, "run_times": {"relaxation_and_ground_state": ["The learned potential PET-OMat, first guess at the structure, which DFT may not use (14 atoms): 6 s on 4 vCPUs (AMD EPYC).", "r²SCAN single point, 5 runs (14 atoms, spin-polarised): from 11 s (4×4×4 k-mesh) to 23 s (7×7×7 k-mesh) on 4 vCPUs (AMD EPYC), summing to 75 s.", "r²SCAN single point, 5 runs (spin-polarised): from 9 s (14 atoms, 8×8×8 k-mesh) to 33 s (28 atoms, 256 k-points) on 16 vCPUs (AMD EPYC), summing to 83 s.", "r²SCAN relaxation, 2 runs (spin-polarised): 14 s (14 atoms, 6×6×6 k-mesh, 5 steps) and 42 s (28 atoms, 108 k-points, 6 steps) on 16 vCPUs (AMD EPYC).", "r²SCAN single point with band energies (14 atoms, 8×8×8 k-mesh, bands at 47 k-points, spin-polarised): 15 s on 16 vCPUs (AMD EPYC).", "Together these used 46 vCPU-minutes."]}}